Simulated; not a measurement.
{"material": "Fddd TiSi₂(010) on Im-3m Mo(110)", "family": "joints between two conductors", "design": {"substrate": "Mo", "film": "TiSi2", "fit": 1}, "method": "One abrupt interface between two stoichiometric slabs in vacuum, at 0 K, with the film strained to the substrate. Indices are on the axes of each space group's standard setting. Each crystal was relaxed beforehand in r²SCAN+rVV10 in VASP. The learned potential PET-MAD ranked its faces and endings, and with D3 chose the arrangement, and but for magnetic metals and some other magnets set the film's thinning and inner displacements and each slab's far face, which DFT holds as they are. r²SCAN+rVV10 in our DFT code (PAW, 480 eV, dipole correction) relaxed up to 6 Å on each side of the interface, and the same atoms of each slab alone, for up to three pairs of endings. The values are those of the pair with the highest work of separation less the cost of its two cuts, which is the potential's less what the bare slabs gain in DFT.", "check_against_measurements": {"summary": "The works were compared with published values for 30 pairs. The 6 pairs of solid elements, whose values rest on estimated surface energies, were 0.27 J/m² off (root mean square), but the 24 of a metal on a carbide, nitride or boride, mostly measured as liquid drops and then raised by 28% (the median by which the solid metals' calculated surface energies exceed their liquids' measured surface tensions), were 1.3 J/m² too high on average, and their differences hardly beat predicting none (1.15 against 1.26 J/m²). The work functions of 41 faces, nearly all of elements, were 0.31 eV off, and 0.11 eV too low on average. Works between other compounds, and the distance, are unchecked. About a fifth of the library was added after this comparison: most of its magnets, ordered alloys and semimetals, every crystal of over 24 atoms, and those with Pr, Nd or a noble gas.", "properties": {"work of separation": {"bar": "missed, with an error in a change of 1.18 J/m², against a bar of 0.45 and 1.44 for predicting no change", "least_change_taken_as_resolved": "1.45 J/m²"}, "contact potential": {"bar": "missed, with an error in a change of 0.41 eV, against a bar of 0.30 and 0.82 for predicting no change", "least_change_taken_as_resolved": "0.45 eV"}}}, "warnings": ["Nothing tests how far the two crystals would react in time, or whether this interface could be grown. Other faces, endings or oxygen contents can give very different values."], "caution": "Some of these results are doubtful; see the notes after them.", "substrate": {"formula": "Mo", "space_group": "Im-3m", "lattice_lengths_A": [3.149, 3.149, 3.149], "face": "(110)", "cells_in_the_ending": 1, "outer_planes_before_relaxing": "Mo, Mo at 2.2 Å", "bare_work_function_eV": 4.68}, "film": {"formula": "TiSi2", "space_group": "Fddd", "lattice_lengths_A": [4.777, 8.226, 8.508], "face": "(010)", "cells_in_the_ending": 1, "outer_planes_before_relaxing": "Si, Ti at 0.7 Å, Si at 1.4 Å, Si at 2.1 Å", "on_the_relaxed_bare_face": "each element's outermost atom lies at a depth of 0.0 Å for Si and 0.7 Å for Ti", "note": "The lattice lengths are the unstrained crystal's, and the bare levels the strained film's.", "bare_work_function_eV": 4.43}, "fit": "4 cells of TiSi₂(010) on 11 of Mo(110), with [30-1] along [1-15], in 77.1 Å² and 138 atoms; the film is strained by −0.5% and −4.6% in the plane and +0.7% along its normal", "values": {"work_of_separation_J_per_m2": 4.23, "shortest_distance_across_A": 2.4, "contact_potential_eV": -0.25}, "standard_errors": {}, "definitions": {"work_of_separation_J_per_m2": "The energy to part the interface into two relaxed slabs, with the film still strained.", "shortest_distance_across_A": "The shortest distance between an atom of the substrate and one of the film.", "contact_potential_eV": "The film's work function less the substrate's, on the bare faces that join."}, "search": ["the learned potential PET-MAD, with D3's dispersion, relaxed 32 placings, and has a work of separation of 4.65 J/m² for this one", "TiSi₂ ends, before relaxing and in one cell of its face, in Si, Ti at 0.7 Å, Si at 1.4 Å, Si at 2.1 Å"], "other_endings": [], "bonding": "shortest distance across 2.40 Å (Si–Mo, the film's atom first); contacts within 1.17 times their covalent radii and 0.7 Å of both atoms' shortest: Si–Mo 29.8 per nm² at 2.40–3.09 Å, Ti–Mo 13.0 per nm² at 2.61–3.24 Å", "structure": {"cell_A": [[-2.727, -7.713, 0.0], [9.09, -2.571, 0.0], [0.0, 0.0, 38.4]], "symbols": "Mo Mo Mo Mo Mo Mo Mo Mo Mo Mo Mo Mo Mo Mo Mo Mo Mo Mo Mo Mo Mo Mo Mo Mo Mo Mo Mo Mo Mo Mo Mo Mo Mo Mo Mo Mo Mo Mo Mo Mo Mo Mo Mo Mo Mo Mo Mo Mo Mo Mo Mo Mo Mo Mo Mo Mo Mo Mo Mo Mo Mo Mo Mo Mo Mo Mo Si Ti Si Si Ti Si Si Ti Si Si Ti Si Si Ti Si Si Ti Si Si Ti Si Si Ti Si Si Ti Si Si Ti Si Si Ti Si Si Ti Si Si Ti Si Si Ti Si Si Ti Si Si Ti Si Si Ti Si Si Ti Si Si Ti Si Si Ti Si Si Ti Si Si Ti Si Si Ti Si Si Ti Si", "substrate_atoms": 66, "positions_from_the_learned_potential_A": [[0.91, -6.42, 7.07], [-0.0, -7.71, 9.19], [0.91, -6.43, 11.41], [0.01, -7.72, 13.62], [0.95, -6.44, 15.86], [0.09, -7.63, 18.05], [-0.0, -3.85, 7.07], [-0.91, -5.14, 9.19], [0.0, -3.86, 11.41], [-0.9, -5.15, 13.63], [-0.01, -3.84, 15.83], [-0.9, -5.14, 17.96], [3.63, -6.42, 7.07], [2.73, -7.71, 9.19], [3.64, -6.43, 11.41], [2.73, -7.72, 13.63], [3.64, -6.44, 15.91], [2.75, -7.73, 18.33], [2.73, -3.85, 7.07], [1.82, -5.14, 9.19], [2.73, -3.86, 11.41], [1.82, -5.15, 13.64], [2.73, -3.85, 15.86], [1.81, -5.05, 18.03], [1.82, -1.28, 7.07], [0.91, -2.57, 9.19], [1.82, -1.29, 11.41], [0.91, -2.57, 13.62], [1.81, -1.28, 15.88], [0.84, -2.56, 18.06], [-1.82, -6.42, 7.07], [9.09, -2.57, 9.19], [-1.82, -6.43, 11.41], [0.0, -0.0, 13.63], [-1.8, -6.45, 15.81], [0.02, -0.01, 18.06], [6.36, -6.42, 7.07], [5.45, -7.71, 9.19], [6.36, -6.43, 11.41], [5.45, -7.71, 13.63], [6.35, -6.42, 15.83], [5.52, -7.76, 18.0], [5.45, -3.85, 7.07], [4.54, -5.14, 9.19], [5.45, -3.86, 11.41], [4.53, -5.15, 13.63], [5.43, -3.85, 15.82], [4.53, -5.18, 18.06], [1.82, -9.0, 7.07], [3.64, -2.57, 9.19], [1.82, -9.0, 11.41], [3.63, -2.56, 13.63], [1.82, -8.97, 15.88], [3.58, -2.6, 18.06], [8.18, -3.85, 7.07], [7.27, -5.14, 9.19], [8.18, -3.86, 11.41], [7.27, -5.14, 13.62], [8.18, -3.86, 15.83], [7.22, -5.13, 18.07], [4.54, -9.0, 7.07], [6.36, -2.57, 9.19], [4.54, -9.0, 11.41], [6.35, -2.57, 13.62], [4.53, -8.99, 15.85], [6.31, -2.63, 17.95], [4.76, -7.53, 31.33], [6.44, -2.8, 30.69], [4.74, -4.53, 29.82], [6.99, -5.07, 29.4], [5.17, -6.71, 28.66], [6.53, -2.85, 27.85], [4.71, -4.45, 27.32], [6.98, -5.09, 26.55], [5.16, -6.7, 25.89], [6.53, -2.85, 25.22], [4.72, -4.44, 24.52], [6.98, -5.09, 23.71], [5.21, -6.68, 23.23], [6.45, -2.81, 22.35], [5.67, -9.04, 21.99], [5.83, -4.0, 20.02], [5.37, -6.64, 20.5], [4.56, -9.2, 19.83], [0.22, -6.25, 31.33], [1.89, -1.51, 30.69], [0.2, -3.25, 29.82], [2.44, -3.78, 29.4], [0.63, -5.42, 28.66], [1.98, -1.57, 27.85], [0.16, -3.17, 27.32], [2.43, -3.81, 26.55], [0.62, -5.42, 25.89], [1.98, -1.56, 25.22], [0.15, -3.17, 24.53], [2.42, -3.8, 23.77], [0.59, -5.43, 23.29], [1.97, -1.61, 22.42], [0.97, -7.57, 22.08], [2.17, -3.47, 20.2], [0.63, -5.72, 20.41], [1.79, -1.02, 19.94], [8.4, -4.32, 31.33], [7.35, -7.3, 30.69], [5.65, -9.03, 29.82], [-1.2, -7.0, 29.4], [-0.28, -0.92, 28.66], [-1.65, -4.78, 27.85], [5.61, -8.95, 27.32], [-1.2, -7.02, 26.55], [-0.29, -0.92, 25.89], [-1.65, -4.77, 25.22], [5.63, -8.96, 24.56], [-1.2, -7.06, 23.7], [-0.32, -0.96, 23.2], [-1.63, -4.82, 22.39], [0.35, -3.34, 21.85], [-1.93, -6.26, 20.06], [8.42, -3.73, 20.5], [-1.12, -3.77, 20.09], [3.85, -3.03, 31.33], [2.8, -6.01, 30.69], [1.1, -7.75, 29.82], [3.35, -8.28, 29.4], [4.26, -2.21, 28.66], [2.89, -6.07, 27.85], [1.07, -7.67, 27.32], [3.34, -8.31, 26.55], [4.25, -2.2, 25.89], [2.89, -6.06, 25.22], [1.07, -7.67, 24.62], [3.37, -8.29, 23.8], [4.26, -2.12, 23.34], [2.91, -6.04, 22.6], [4.23, -4.08, 21.85], [3.22, -8.01, 21.27], [4.23, -1.83, 20.41], [3.11, -5.76, 20.09]], "relaxed_positions_A": [[0.91, -6.42, 7.07], [0.0, -7.71, 9.19], [0.91, -6.43, 11.41], [0.01, -7.72, 13.64], [0.94, -6.43, 15.85], [0.07, -7.66, 18.08], [-0.0, -3.85, 7.07], [-0.91, -5.14, 9.19], [0.0, -3.86, 11.41], [-0.91, -5.14, 13.64], [-0.01, -3.85, 15.83], [-0.88, -5.14, 17.99], [3.63, -6.42, 7.07], [2.73, -7.71, 9.19], [3.64, -6.43, 11.41], [2.73, -7.71, 13.64], [3.63, -6.45, 15.88], [2.72, -7.71, 18.23], [2.73, -3.85, 7.07], [1.82, -5.14, 9.19], [2.73, -3.86, 11.41], [1.83, -5.14, 13.64], [2.73, -3.85, 15.86], [1.81, -5.08, 18.05], [1.82, -1.28, 7.07], [0.91, -2.57, 9.19], [1.82, -1.29, 11.41], [0.91, -2.57, 13.64], [1.82, -1.29, 15.87], [0.85, -2.59, 18.08], [-1.82, -6.42, 7.07], [9.09, -2.57, 9.19], [-1.82, -6.43, 11.41], [-0.0, -0.0, 13.64], [-1.8, -6.45, 15.83], [0.04, -0.01, 18.08], [6.36, -6.42, 7.07], [5.45, -7.71, 9.19], [6.36, -6.43, 11.41], [5.45, -7.71, 13.64], [6.35, -6.42, 15.85], [5.5, -7.75, 18.03], [5.45, -3.85, 7.07], [4.54, -5.14, 9.19], [5.45, -3.86, 11.41], [4.54, -5.15, 13.64], [5.44, -3.86, 15.83], [4.55, -5.16, 18.08], [1.82, -9.0, 7.07], [3.64, -2.57, 9.19], [1.82, -9.0, 11.41], [3.63, -2.57, 13.64], [1.82, -8.99, 15.89], [3.58, -2.61, 18.09], [8.18, -3.85, 7.07], [7.27, -5.14, 9.19], [8.18, -3.86, 11.41], [7.27, -5.14, 13.63], [8.17, -3.86, 15.85], [7.23, -5.13, 18.1], [4.54, -9.0, 7.07], [6.36, -2.57, 9.19], [4.54, -9.0, 11.41], [6.36, -2.57, 13.64], [4.55, -8.98, 15.86], [6.3, -2.61, 17.99], [4.78, -7.52, 31.45], [6.46, -2.79, 30.8], [4.76, -4.52, 29.94], [7.0, -5.06, 29.51], [5.19, -6.7, 28.78], [6.54, -2.84, 27.96], [4.72, -4.44, 27.44], [7.0, -5.08, 26.67], [5.18, -6.69, 26.0], [6.54, -2.84, 25.34], [4.74, -4.43, 24.62], [6.99, -5.09, 23.81], [5.22, -6.66, 23.31], [6.45, -2.84, 22.44], [5.63, -9.02, 22.01], [5.77, -3.95, 20.04], [5.4, -6.59, 20.6], [4.52, -9.16, 19.86], [0.24, -6.24, 31.45], [1.91, -1.5, 30.8], [0.21, -3.24, 29.94], [2.46, -3.77, 29.51], [0.64, -5.41, 28.78], [2.0, -1.56, 27.96], [0.18, -3.16, 27.44], [2.45, -3.8, 26.67], [0.64, -5.41, 26.0], [2.0, -1.55, 25.34], [0.16, -3.16, 24.63], [2.44, -3.79, 23.88], [0.61, -5.43, 23.39], [1.97, -1.61, 22.49], [0.96, -7.56, 22.2], [2.18, -3.49, 20.3], [0.63, -5.75, 20.46], [1.73, -1.04, 19.98], [8.42, -4.31, 31.45], [7.37, -7.29, 30.8], [5.67, -9.02, 29.94], [-1.18, -6.99, 29.51], [-0.26, -0.91, 28.78], [-1.64, -4.77, 27.96], [5.63, -8.94, 27.44], [-1.19, -7.01, 26.67], [-0.27, -0.91, 26.0], [-1.64, -4.77, 25.34], [5.66, -8.95, 24.65], [-1.18, -7.09, 23.81], [-0.32, -0.97, 23.25], [-1.63, -4.84, 22.47], [0.35, -3.36, 21.9], [-1.94, -6.22, 20.09], [8.36, -3.75, 20.53], [-1.13, -3.79, 20.13], [3.87, -3.02, 31.45], [2.82, -6.0, 30.8], [1.12, -7.74, 29.94], [3.37, -8.27, 29.51], [4.28, -2.2, 28.78], [2.91, -6.06, 27.96], [1.09, -7.66, 27.44], [3.36, -8.3, 26.67], [4.27, -2.19, 26.0], [2.91, -6.05, 25.34], [1.1, -7.66, 24.74], [3.39, -8.27, 23.92], [4.27, -2.11, 23.42], [2.91, -6.01, 22.64], [4.19, -4.03, 21.89], [3.29, -8.05, 21.45], [4.18, -1.72, 20.47], [3.1, -5.83, 20.09]], "largest_force_eV_per_A": 0.059}, "notes_on_the_results": {"warnings": ["The joined cell has rearranged, moving an atom of Si in TiSi₂ by 2.0 Å, and another search could end elsewhere.", "Alone, the slab of TiSi₂ has rearranged, moving an atom of Si by 1.2 Å. Its bare levels are that slab's, and the work is measured against it."]}, "run_times": ["structure search with the learned potential PET-MAD and D3 (138 atoms): 238 s on 16 vCPUs (AMD EPYC).", "r²SCAN+rVV10 relaxation of a slab in our DFT code, 3 runs (66 to 138 atoms): 65 to 248 s each on 16 vCPUs (Intel Xeon).", "r²SCAN+rVV10 single point of a slab in our DFT code, 3 runs (66 to 138 atoms): 52 to 438 s each on 16 vCPUs (Intel Xeon)."]}